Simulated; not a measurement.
{"material": "amorphous LaAlO₃", "defect": "Pb in place of Al", "method": "These results are calculated by density functional theory, in the hybrid HSE06 unless a key names another functional. The film is modelled by 6 periodic cells, with no surface, which were chosen from 8 for a low energy and a wide gap. First the learned potential PET-MAD-S 1.6 quenched them from the melt at about 60 K/ps, with springs to keep hot anions from pairing. r²SCAN then aged each by keeping whichever of over 100 local disturbances lowered it, and r²SCAN+rVV10 relaxed it to zero stress. Plain r²SCAN then relaxed its atoms once more. Each site is a random Al atom of a cell. The film only relaxes about the defect, and isn't melted or annealed with it, so an impurity that was there during growth may be bonded otherwise. Our plane-wave PAW DFT code relaxed each charge at fixed volume and spin, first in r²SCAN (500 eV) from distorted starts and from the neighbouring charges' structures, and then in HSE06 (450 eV) from the best of those, at the k-point (¼, ¼, ¼), with Γ too for the band edges. Spin–orbit coupling and zero-point motion are left out. Charged cells have Kumagai and Oba's correction, and vertical levels that of Gake et al., both in our own code, with the film's dielectric constants from perturbation theory in r²SCAN, at Γ in one to three of its cells.", "known_error": "In our tests, mostly on vacancies, H and main-group guests in oxides and nitrides, a site's thermodynamic level in HSE06 moved by 0.05 eV in VASP at the same structures (root mean square), by 0.2 in a cell four times as large, and by 0.2 with 60% more starts, which moved a mean of six sites by 0.1. Most hardly moved, and a few by 1 eV or more. Those starts moved HSE06's vertical levels by 0.4 eV, and formation energies in both HSE06 and r²SCAN by 0.2, apart from two sites in Si₃N₄. Where we compared them, HSE06's gaps of such cells lay from about 1.5 eV under measured ones (SiO₂ and AlN) to about 1 over (Nb₂O₅), so whether a level near an edge is in a real film's gap isn't settled.", "check_against_measurements": "In HSE06, eleven vertical levels in amorphous oxides were 0.9 eV from measured absorption, photoemission and detrapping energies (root mean square), which misses our bar of 0.6, though an absorption also has the attraction that these leave out. The error in a change was 1.2 eV, against 2.1 for predicting none. HSE06's thermodynamic levels in two silicate glasses failed against redox potentials in melts: under 80% of pairs were in order, and changes were worse than predicting none. A melt compensates each charge and these cells don't, and the errors follow the defect's charge, by about 1 eV for each unit.", "definitions": "A level is the Fermi level at which two relaxed charges are equal in energy, whatever barrier lies between them. A vertical level keeps the atoms of its first charge, and has no attraction between electron and hole. Each method's edges are its own highest filled and lowest empty levels of the same cell with nothing added. They can be tail states, and they and the film's own traps can lie on the miscoordinated atoms that a fast quench leaves. U is the level at which a charge gains an electron less that at which it loses one. It is given only at sites where every carrier is on or beside the defect, and the spin on the Pb changes in both steps with no bond between anions made or broken, so its mean needn't be the difference of the mean levels. A carrier counts as spread if under about half of it lies in a sphere of 15 atoms' volume. So small a cell can't hold a shallow, hydrogen-like state. A state with no unpaired electron is spin-restricted. Each method has its own state of each charge, which is the lowest that it found, except that one with a spread carrier has to be 0.7 eV lower to count, and one with a carrier trapped elsewhere 0.5 eV. Charges that weren't tried can be lower, as the film itself can trap further carriers. A bond is any contact within 0.45 Å of the covalent radii's sum that no third atom bridges at over 80°. Formation energies have the Fermi level at the method's own valence edge, and exchange atoms with fcc Pb and fcc Al. They leave out what the glass itself gained, where undoing the defect shows a gain. If the Pb held all the change, its formal valence would be the charge plus 3. An atom's spin or share is that in its Voronoi cell.", "charges_tried": ["+1", "0", "−1"], "site": "5 of 6", "place_angstrom": [9.85, -0.16, 10.96], "bonds_of_the_Al_that_was_there_in_r2scan": "O at 1.75, O at 1.77, O at 1.78, O at 1.85 Å", "the_host_cells_atoms_by_number_of_bonds_in_r2scan": {"Al": {"4": 17, "5": 4}, "La": {"5": 2, "6": 3, "7": 13, "8": 3}, "O": {"3": 23, "4": 38, "5": 2}}, "structure_before_relaxing_made_from_the_r2scan_host": {"lattice_angstrom": [[12.096, -0.073, 0.108], [-0.079, 11.02, -0.047], [0.104, -0.046, 11.244]], "positions_angstrom": {"Al1": [0.77, 8.32, 5.55], "Al2": [2.89, 8.77, 4.11], "Al3": [4.6, 5.72, 1.09], "Al4": [5.71, 1.34, 2.55], "Al5": [9.34, 0.6, 2.74], "Al6": [5.94, 9.63, 8.11], "Al7": [11.64, 0.06, 6.78], "Al8": [9.26, 5.46, 4.61], "Al9": [7.1, 4.08, 8.03], "Al10": [11.42, 5.72, 6.35], "Al11": [1.93, 6.3, 7.54], "Al12": [6.08, 7.78, 10.46], "Al13": [5.08, 6.49, 6.6], "Al14": [11.59, 6.5, 3.32], "Al15": [3.02, 8.82, 7.15], "Al16": [7.51, 5.33, 10.33], "Al17": [8.92, 10.6, 7.87], "Al18": [7.37, 9.77, 1.69], "Al19": [12.08, 1.27, 9.54], "Al20": [2.77, 9.16, 10.23], "La21": [2.31, 1.0, 4.18], "La22": [10.64, 4.57, 9.66], "La23": [2.7, 2.01, 0.45], "La24": [9.86, 9.1, 4.39], "La25": [9.48, 7.28, 0.85], "La26": [8.74, 2.22, 5.39], "La27": [1.43, 6.04, 11.43], "La28": [11.6, 3.18, 2.11], "La29": [7.63, 3.83, 2.19], "La30": [2.76, 5.39, 3.71], "La31": [8.23, 7.25, 7.61], "La32": [3.66, 0.78, 8.26], "La33": [4.22, 4.38, 9.4], "La34": [6.47, 6.92, 3.92], "La35": [6.75, 1.45, 10.27], "La36": [4.19, 9.48, 1.5], "La37": [0.3, 10.07, 1.31], "La38": [5.9, 10.49, 5.09], "La39": [1.32, 3.11, 7.17], "La40": [5.02, 3.24, 5.57], "La41": [11.62, 8.39, 9.1], "O42": [11.49, 2.68, 8.63], "O43": [7.3, 10.29, 7.16], "O44": [4.6, 9.65, 7.0], "O45": [2.32, 9.49, 5.63], "O46": [11.35, 8.01, 2.48], "O47": [9.45, 2.34, 2.91], "O48": [8.75, 7.04, 5.16], "O49": [3.62, 3.14, 7.52], "O50": [7.16, 2.69, 7.01], "O51": [4.24, 8.27, 10.6], "O52": [6.11, 10.66, 2.53], "O53": [11.71, 9.58, 5.78], "O54": [2.76, 3.28, 4.66], "O55": [4.47, 2.16, 10.04], "O56": [4.62, 8.75, 3.91], "O57": [11.27, 0.91, 11.1], "O58": [-0.23, -0.1, 8.42], "O59": [3.54, 6.91, 1.84], "O60": [8.41, 5.06, 8.61], "O61": [12.29, 3.92, 11.41], "O62": [4.32, 0.97, 5.65], "O63": [11.53, 6.98, 5.07], "O64": [2.51, 9.65, 8.6], "O65": [7.77, 4.57, 4.43], "O66": [1.98, 5.44, 9.04], "O67": [6.65, 3.78, 9.73], "O68": [1.1, 1.65, 2.17], "O69": [12.77, 1.2, 6.09], "O70": [11.29, 6.51, 10.73], "O71": [5.56, -0.17, 9.3], "O72": [1.31, 8.35, 10.8], "O73": [10.83, -0.25, 2.89], "O74": [5.66, 6.04, -0.34], "O75": [2.19, 9.79, 2.88], "O76": [5.73, 5.24, 2.34], "O77": [1.04, 5.3, 6.37], "O78": [2.63, 10.62, 0.06], "O79": [8.4, 11.07, 4.15], "O80": [8.85, 0.26, 9.56], "O81": [6.43, 9.0, 0.47], "O82": [10.46, 9.27, 11.1], "O83": [8.1, 8.48, 2.64], "O84": [10.34, 4.51, 5.63], "O85": [10.87, 6.28, 7.9], "O86": [10.03, 5.63, 3.01], "O87": [1.72, 1.71, 9.43], "O88": [9.61, 9.0, 7.96], "O89": [6.29, 7.61, 6.07], "O90": [1.84, 7.41, 4.37], "O91": [8.64, 4.79, 0.24], "O92": [3.54, 7.05, 7.26], "O93": [5.81, 5.16, 7.52], "O94": [4.0, 1.18, 2.36], "O95": [3.38, 4.54, 0.5], "O96": [6.25, 8.08, 8.74], "O97": [9.91, 0.51, 6.69], "O98": [7.94, 7.06, 10.34], "O99": [1.18, 7.84, 7.22], "O100": [4.66, 5.67, 5.09], "O101": [8.62, 0.02, 1.17], "O102": [6.44, 2.14, 1.2], "O103": [12.73, 5.33, 2.68], "O104": [6.43, 2.05, 4.0], "Pb105": [9.85, -0.16, 10.96]}}, "gap_in_hse06_ev": 5.19, "gap_in_r2scan_ev": 4.09, "levels": [{"charges": "+1/0", "above_valence_edge_in_hse06_ev": 2.24, "below_conduction_edge_in_hse06_ev": 2.95, "above_valence_edge_in_r2scan_ev": 1.4}, {"charges": "0/−1", "above_valence_edge_in_hse06_ev": 1.81, "below_conduction_edge_in_hse06_ev": 3.38, "above_valence_edge_in_r2scan_ev": 1.03}, {"charges": "+1/−1", "above_valence_edge_in_hse06_ev": 2.03, "below_conduction_edge_in_hse06_ev": 3.17, "above_valence_edge_in_r2scan_ev": 1.22}], "vertical_levels": [{"from_charge": "+1", "to_charge": "0", "above_valence_edge_in_hse06_ev": 3.81, "below_conduction_edge_in_hse06_ev": 1.39}, {"from_charge": "0", "to_charge": "+1", "above_valence_edge_in_hse06_ev": 0.57, "below_conduction_edge_in_hse06_ev": 4.63}, {"from_charge": "0", "to_charge": "−1", "above_valence_edge_in_hse06_ev": 3.31, "below_conduction_edge_in_hse06_ev": 1.88}, {"from_charge": "−1", "to_charge": "0", "above_valence_edge_in_hse06_ev": 0.53, "below_conduction_edge_in_hse06_ev": 4.67}], "u_by_charge_in_hse06_ev": {"0": -0.43}, "states_in_hse06": [{"charge": "+1", "unpaired_electrons": 0, "lowest_of_the_charges_tried_at_fermi_levels": "below 2.03 eV", "formation_energy_in_r2scan_ev": 5.41, "correction_included_in_hse06_ev": 0.3, "bonds_of_the_added_Pb": "O at 1.99, O at 2.03, O at 2.08, O at 2.21, O at 2.55 Å", "unpaired_electrons_tried_in_either_method": [0], "starts": {"HSE06": 1, "r²SCAN": 13}, "largest_force_ev_per_angstrom": 0.017, "relaxed_positions_of_atoms_that_moved_over_0.15_angstrom": {"Al17": [8.82, 10.7, 7.74], "Al19": [12.19, 1.38, 9.49], "O43": [7.32, 10.15, 7.03], "O53": [11.63, 9.49, 5.91], "O57": [11.43, 1.03, 11.08], "O71": [5.63, -0.12, 9.16], "O80": [8.69, 0.72, 9.25], "O82": [10.66, 9.12, 11.22], "O88": [9.49, 9.25, 8.5], "Pb105": [9.87, -0.25, 10.58]}}, {"charge": "0", "unpaired_electrons": 1, "carriers": "on or beside the defect", "formation_energy_in_r2scan_ev": 6.81, "bonds_of_the_added_Pb": "O at 2.09, O at 2.17, O at 2.22, O at 2.25 Å", "atoms_with_most_spin": [{"atom": "Pb105", "spin": 0.27}, {"atom": "O57", "spin": 0.24, "from_the_added_atom_angstrom": 2.2, "bonds": "Al at 1.79, Pb at 2.22, La at 2.64, La at 3.04 Å"}, {"atom": "O80", "spin": 0.23, "from_the_added_atom_angstrom": 2.2, "bonds": "Al at 1.76, Pb at 2.17, La at 2.43 Å"}], "unpaired_electrons_tried_in_either_method": [1], "starts": {"HSE06": 1, "r²SCAN": 12}, "largest_force_ev_per_angstrom": 0.03, "relaxed_positions_of_atoms_that_moved_over_0.15_angstrom": {"Al17": [8.87, 10.61, 7.7], "Al19": [12.33, 1.29, 9.43], "O43": [7.3, 10.17, 7.0], "O57": [12.01, 0.89, 11.14], "O68": [1.16, 1.85, 2.28], "O80": [8.61, 0.54, 9.19], "O87": [1.91, 1.78, 9.21], "O101": [8.42, 0.04, 1.32], "Pb105": [9.96, 0.11, 10.84]}}, {"charge": "−1", "unpaired_electrons": 0, "carriers": "on or beside the defect", "lowest_of_the_charges_tried_at_fermi_levels": "above 2.03 eV", "formation_energy_in_r2scan_ev": 7.84, "correction_included_in_hse06_ev": -0.08, "bonds_of_the_added_Pb": "O at 2.21, O at 2.22, O at 2.32, O at 2.49 Å", "unpaired_electrons_tried_in_either_method": [0, 2], "starts": {"HSE06": 1, "r²SCAN": 18}, "largest_force_ev_per_angstrom": 0.017, "relaxed_positions_of_atoms_that_moved_over_0.15_angstrom": {"Al17": [8.86, 10.6, 7.72], "Al18": [7.23, 9.72, 1.79], "Al19": [12.45, 1.25, 9.42], "La23": [2.58, 1.89, 0.38], "La28": [11.58, 3.31, 2.2], "La32": [3.82, 0.79, 8.1], "La36": [4.14, 9.27, 1.5], "La39": [1.43, 3.14, 7.06], "O42": [11.63, 2.68, 8.72], "O43": [7.3, 10.15, 6.98], "O49": [3.76, 3.16, 7.44], "O52": [5.91, 10.62, 2.54], "O57": [12.47, 0.77, 11.11], "O68": [1.13, 1.92, 2.32], "O78": [2.77, 10.55, 0.11], "O80": [8.59, 0.43, 9.24], "O81": [6.37, 8.88, 0.55], "O87": [1.99, 1.83, 9.05], "O94": [3.93, 1.38, 2.35], "O101": [8.36, 0.0, 1.37], "Pb105": [10.0, 0.45, 10.96]}}]}